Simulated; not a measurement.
{"formula": "ThCu2Ge2", "space_group": "I4/mmm", "property": "electric field gradients and quadrupole couplings", "method": {"name": "r²SCAN", "program": "dft", "known_error": "In our tests on 74 crystals, 83 quadrupole couplings of various elements lay typically 10% from the measured ones, and within 25% four times in five, though small ones can be far off."}, "notes": ["The gradients are for atoms at rest. Vzz is the tensor's principal value of largest size. A coupling is the size of eQVzz/h, for the isotope's tabulated quadrupole moment Q (Stone, IAEA, INDC(NDS)-0833, 2021).", "Spin–orbit coupling is left out, which can move the gradients at and beside Th. In our tests it moved some heavy elements' by next to nothing, and Bi's in Bi₂Se₃ by over half.", "We haven't compared a gradient at Th with measurement, so the known error doesn't cover it."], "caution": "Some of these results are doubtful; see the notes after them.", "structure": {"cell": {"a": 4.183, "c": 10.024}, "sites": [["Th", "2a", 0, 0, 0], ["Cu", "4d", 0, 0.5, 0.25], ["Ge", "4e", 0, 0, 0.3755]], "relaxed_in": "r²SCAN", "starting_structure": "a calculated one from the Materials Project"}, "values": {"sites": {"Th": {"Vzz_1e21_V_per_m2": 6.68, "asymmetry": 0.0, "isotope": "229Th", "quadrupole_coupling_size_MHz": 502, "highest_NQR_line_MHz": 151}, "Cu": {"Vzz_1e21_V_per_m2": -1.4, "asymmetry": 0.0, "Vzz_axis": "along c", "isotope": "63Cu", "quadrupole_coupling_size_MHz": 7.43, "highest_NQR_line_MHz": 3.72}, "Ge": {"Vzz_1e21_V_per_m2": 9.77, "asymmetry": 0.0, "isotope": "73Ge", "quadrupole_coupling_size_MHz": 46.3, "highest_NQR_line_MHz": 7.72}}}, "ground_state": {"method": "r²SCAN", "program": "dft", "energy_above_hull_meV_per_atom": 0, "magnetic_order": "none"}, "notes_on_the_results": {"notes": ["By Löwdin's projections, Cu's d orbitals hold 9.69 electrons, and dxy + dx²−y² − (dxz + dyz)/2 − dz² is +0.02, with z along the axis of Vzz. These counts move charge from anions to cations, so they compare only between sites with like neighbours, and to about 0.03 electron. A positive imbalance makes Vzz more positive, but uneven p orbitals, which aren't counted, often outweigh it.", "At Th and Ge, a coarser mesh of k-points may change the gradient by up to a quarter, or by 0.04 × 10²¹ V/m² where it is small.", "The remaining notes are on the crystal's structure and ground state.", "Learned potentials relaxed some other structures of this formula and put them higher, and DFT didn't calculate them, so one may still be lower."]}, "run_times": {"this_property": ["r²SCAN single point with electric field gradients, 2 runs (5 atoms): 15 s (2,025 k-points) and 33 s (4,608 k-points) on 4 vCPUs (AMD EPYC).", "r²SCAN single point (5 atoms, 972 k-points): 15 s on 4 vCPUs (AMD EPYC).", "Together these used 4.2 vCPU-minutes."]}}